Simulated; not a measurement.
{"formula": "Ti2TcRu", "space_group": "Fm-3m", "property": "Bader charges", "method": {"name": "r²SCAN, with Bader's analysis of the density", "program": "our DFT code", "known_error": "In our tests on over 100 crystals, our DFT code's and VASP's mean charges of an element differed by 0.01 e in the median, and by about 0.3 e at most, in perchlorates, where our DFT code's match a calculation with all the electrons."}, "notes": ["A Bader charge is not an oxidation state: in a salt it's usually smaller, and in an alloy it also counts how the atoms share the space.", "Our own script averages the atoms' charges, and gives any maximum of the density on a bond between two like atoms of a non-metal or metalloid to those atoms.", "Electrons between the atoms, as in an electride, count as an atom's unless the density has a maximum there."], "values": {"mean_charges_e": {"Ti": 1.36, "Tc": -1.18, "Ru": -1.54}, "mean_basin_volumes_Å3": {"Ti": 9.3, "Tc": 19.5, "Ru": 20.1}}, "structure": {"cell": {"a": 6.153}, "sites": [["Ti", "8c", 0.25, 0.25, 0.25], ["Tc", "4a", 0, 0, 0], ["Ru", "4b", 0.5, 0.5, 0.5]], "relaxed_in": "r²SCAN", "starting_structure": "a calculated one from the Materials Project"}, "ground_state": {"method": "r²SCAN", "program": "our DFT code", "energy_above_hull_meV_per_atom": 0, "magnetic_order": "none"}, "run_times": {"this_property": ["Our DFT code, r²SCAN single point with Bader charges (4 atoms, 15×15×15 k-mesh): 5 s on 4 vCPUs (AMD EPYC)."]}}